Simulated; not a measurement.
{"formula": "EuAgBi", "space_group": "P6_3/mmc", "property": "magnetic ground state among collinear orders", "method": {"name": "r²SCAN+rVV10", "program": "dft", "known_error": "On compounds whose moments are Eu's in our tests, it told rightly whether a magnet has a net moment or is an antiferromagnet in 40 of 65, gave a net moment to 25 of the 51 antiferromagnets, and gave moments to all 6 that have no magnetic order. Its competing phases and elements may have used one too. Put on one zero, their energies agreed within 0.13 meV per atom in nine of ten, but about one magnetic run in fifty ended in another state."}, "notes": ["The moments are spins alone, and a site's is that within a sphere whose radius is about 0.4 of its atom's shortest bond.", "The values with spin–orbit coupling rest on a further run, with no atom moved and the spins started along c. All the others leave it out.", "The polarisation is averaged over about 0.1 eV.", "A real form can lie above another if it is made at high pressure or temperature. DFT can also misrank two forms, as r²SCAN puts rutile above anatase, and hcp Co above bcc.", "r²SCAN can make the volume of a compound of divalent Eu 5% too small."], "caution": "Some of these results are doubtful; see the notes after them.", "values": {"magnetic_order": "ferromagnetic", "kind_of_order_is_decided_in_this_method": true, "net_moment_μB_per_formula_unit": 7.0, "magnetisation_T": 0.98, "site_moments_μB": {"Eu": 6.92, "Bi": -0.05}, "spin_polarisation_at_fermi_level_percent": 96, "with_spin_orbit": {"sizes_of_spin_moments_μB": {"Eu": 6.89}, "net_spin_moment_μB_per_formula_unit": 7.01}, "without_it_on_the_same_k_points": {"sizes_of_spin_moments_μB": {"Eu": 6.92}, "net_spin_moment_μB_per_formula_unit": 7.01}, "list_of_orders": [{"order": "parallel spins", "energy_meV_per_magnetic_atom": 0}, {"order": "spins opposed in half of the Eu–Eu pairs at 4.05 Å and none at 4.87 Å", "energy_meV_per_magnetic_atom": 8.4}, {"order": "spins opposed in none of the Eu–Eu pairs at 4.05 Å and 2/3 at 4.87 Å", "energy_meV_per_magnetic_atom": 9.2}, {"order": "spins opposed in half of the Eu–Eu pairs at 4.05 Å and 1/3 at 4.87 Å", "energy_meV_per_magnetic_atom": 12.9}, {"order": "spins opposed in all of the Eu–Eu pairs at 4.05 Å and none at 4.87 Å", "energy_meV_per_magnetic_atom": 15.0}]}, "structure": {"cell": {"a": 4.874, "c": 8.095}, "sites": [["Eu", "2a", 0, 0, 0], ["Ag", "2c", "1/3", "2/3", 0.25], ["Bi", "2d", "1/3", "2/3", 0.75]], "relaxed_in": "r²SCAN+rVV10", "starting_structure": "a measured one from the Crystallography Open Database"}, "ground_state": {"method": "r²SCAN+rVV10", "program": "dft", "energy_above_hull_meV_per_atom": 16}, "notes_on_the_results": {"notes": ["By their coarse meshes of k-points, the list's energies can be several meV off.", "The crystal lies 16 meV per atom above another structure of this formula, one built by analogy with a form of CaAgBi, in space group P6_3mc.", "This is the lowest state found from seven collinear starts. The list's distances and energies, per Eu, are from rougher runs with fewer k-points, on the structure relaxed from parallel spins. With the full k-points, and relaxed only where that promised a gain, the best other state of short period lies 9.2 meV per Eu higher. An order that turns over less often, as with two layers up and two down, lies closer to parallel spins, at +6.7 meV per Eu with the full k-points, but isn't counted as the best other state. The list leaves out further states, from +15.0 up.", "r²SCAN puts europium's filled 4f states too high, which often closes a gap, and then makes its magnetic order and spin polarisation unreliable. In that functional the crystal's electrons nearly fill whole bands, so the real one may well be a semiconductor.", "Spin–orbit coupling takes the ground state's density of states at the Fermi level from 0.16 to 0.28 per eV per atom.", "r²SCAN+rVV10 can choose the wrong magnetic order in a metal."]}}